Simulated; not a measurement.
{"formula": "Cs2NaNdBr6", "space_group": "Fm-3m", "property": "refractive index and optical absorption", "method": {"name": "r²SCAN+rVV10 by independent particles, moved to HSE06's gap, without excitons, local fields, phonons or spin–orbit coupling", "program": "our DFT code", "known_error": "We have no test with 4f electrons held in the core, and in our tests on 54 other crystals with direct gaps over 1.2 eV, it missed the refractive index measured below the gap by 3% on average."}, "notes": ["The 4f electrons of Nd are held in the core, so every transition from or to them is missing, and the real crystal can absorb light below these onsets.", "The onsets rest on HSE06's gap, which is too narrow in such halides, and leave out excitons, which lower a real edge and so take back part of that error. In our tests on five, that gap lay from 1.5 eV under the measured edge of absorption to 0.3 above it.", "The remaining notes are on the crystal's structure and ground state.", "Nd is calculated as trivalent, with its 4f electrons held in the core, so their moment and levels are left out. Its PAW file is pslibrary's, regenerated with an added f projector that was set by agreement with VASP.", "The gap in r²SCAN+rVV10 is usually too narrow, but the 4f levels that are left out, above all Pr's and Tb's, can really lie inside a wide gap, and make the real one narrower still."], "structure": {"cell": {"a": 11.378}, "sites": [["Cs", "8c", 0.25, 0.25, 0.25], ["Na", "4a", 0, 0, 0], ["Nd", "4b", 0.5, 0.5, 0.5], ["Br", "24e", 0.249, 0, 0]], "relaxed_in": "r²SCAN+rVV10", "starting_structure": "a calculated one from the Materials Project"}, "values": {"refractive_index_at_long_wavelengths": 1.75, "electronic_permittivity": 3.08, "refractive_index_at_589_nm": 1.79, "abbe_number": 31, "onset_of_direct_absorption_at_1_per_μm_eV": 5.45, "onset_above_band_gap_eV": 0.15, "onset_of_direct_absorption_at_10_per_μm_eV": 5.6, "direct_absorption_at_589_nm_per_μm": 0, "efficiency_of_an_ideal_solar_cell_0.5_μm_thick_by_direct_absorption_percent": 0.0}, "ground_state": {"method": "r²SCAN+rVV10", "program": "our DFT code", "energy_above_hull_meV_per_atom": 9, "magnetic_order_without_4f_moments": "none"}, "notes_on_the_results": {"notes": ["Every transition is moved up by 0.72 eV, which makes the least direct gap 5.30 eV, as in HSE06. That is also its band gap.", "The transition across r²SCAN+rVV10's least direct gap, at Γ, is forbidden or nearly so: its Kane energy 2|p|²/m is under 0.01 eV. The first transition at that point whose mean Kane energy is 1 eV or more lies 0.21 eV higher.", "Up to 12 eV, the mean ε₂, smoothed by 0.1 eV, has peaks of 4.4 at 5.9 eV and 5.6 at 8.3 eV."]}, "run_times": {"this_property": ["Our DFT code, HSE06 single point with band energies (10 atoms, 16 k-points, bands at 2 k-points): 30 s on 16 vCPUs (Intel Xeon).", "Our DFT code, r²SCAN+rVV10 single point with independent-particle optics (10 atoms, 4×4×4 k-mesh, 108 bands, k·p interpolation between the k-points): 26 s on 4 vCPUs (Intel Xeon).", "Our DFT code, r²SCAN+rVV10 single point with independent-particle optics (10 atoms, 4×4×4 k-mesh, 1 k-point for the optics, 39 empty bands): 18 s on 4 vCPUs (Intel Xeon).", "Together these used 11 vCPU-minutes."]}}